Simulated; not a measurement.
{"formula": "Ag14Mn2Se9", "space_group": "P-3", "property": "orbital make-up of the electronic states", "method": {"name": "r²SCAN, with Löwdin's projections of the states", "program": "our DFT code", "known_error": "In our tests on 61 crystals, our DFT code and VASP agreed within 0.05 eV on a centre and 1 point on a share nine times in ten, but another choice of orbitals often changes a share by 10 to 60% of itself, and typically moves a centre by 0.1 eV, or by 0.3 for an early metal's d and 0.7 for a metal's p."}, "notes": ["Our DFT code projects the states on free atoms' orbitals, made orthogonal by Löwdin's method, and our own script averages over energy, so counts and shares are approximate.", "A shell's centre is the mean energy of the middle 80% of its filled states, over all its element's atoms, and its marks are the means around their 10% and 90% points. Its count includes its share of the bonds, so a formally empty shell has one too.", "Energies are from the Fermi level, and states are counted down to −12 eV, or −17 for Se 4p. A shell may have gaps between its marks, so its centre is a mean and needn't be a level. Weight in a distant band can pull a mark far out, and the centre too.", "Densities of states are of both spins, and are converged to about 5%, except beside narrow peaks and in dips. Those at the Fermi level are averaged over about 0.1 eV, so beside a steep edge they take in its tail.", "The rest of the states lies in shells that aren't named, such as most elements' outer s, or in no orbital, as between the atoms. Most metals' empty p shells aren't projected on, so their neighbours' counts and shares take in part of that weight.", "These states are calculated without spin–orbit coupling, which would split Se 4p.", "The remaining notes are on the crystal's structure and ground state.", "r²SCAN can give a metal moments that are too large, or that the real one lacks, and can choose the wrong order."], "caution": "The crystal's structure or ground state is in some doubt; see the notes after the results.", "structure": {"cell": {"a": 7.723, "c": 10.912}, "sites": [["Ag", "2c", 0, 0, 0.2526], ["Ag", "6g", 0.0057, 0.3076, 0.4169], ["Ag", "6g", 0.0357, 0.3521, 0.9192], ["Mn", "2d", "1/3", "2/3", 0.263], ["Se", "1a", 0, 0, 0], ["Se", "2d", "1/3", "2/3", 0.0301], ["Se", "6g", 0.0013, 0.6452, 0.3282]], "relaxed_in": "r²SCAN", "starting_structure": "a calculated one from the Alexandria database"}, "values": {"filled_shells": {"Ag 4d": {"electrons_per_atom": 9.9, "centre_eV": -4.0, "lower_mark_eV": -5.2, "upper_mark_eV": -2.5}, "Mn 3d": {"electrons_per_atom": 5.4, "centre_eV": -3.15, "lower_mark_eV": -4.7, "upper_mark_eV": -1.3}, "Se 4p": {"electrons_per_atom": 4.9, "centre_eV": -3.35, "lower_mark_eV": -5.6, "upper_mark_eV": -0.8}}, "states_at_the_fermi_level_per_eV_per_atom": 0.008, "mean_states_per_eV_per_atom_in_ranges_from_the_fermi_level": {"−1.5 to 0 eV": 0.5, "−0.3 to 0 eV": 0.13, "0 to 0.3 eV": 0.004, "0 to 1.5 eV": 0.066}, "shares_at_the_fermi_level_percent": {"Se 4p": 65, "Ag 4d": 26, "Mn 3d": 5, "the rest": 3}, "states_at_the_fermi_level_per_eV_per_atom_of_its_element": {"Ag 4d": 0.004, "Mn 3d": 0.005, "Se 4p": 0.014}}, "ground_state": {"method": "r²SCAN", "program": "our DFT code", "energy_above_hull_meV_per_atom": 47, "magnetic_order": "antiferromagnetic"}, "notes_on_the_results": {"notes": ["Within 1.5 eV of the Fermi level the density of states, per eV and atom and averaged over about 0.1 eV, is highest (0.72) at −1.20 eV. Within 1.5 eV of the Fermi level it is lowest (0.003) at +0.10 eV.", "The remaining notes are on the crystal's structure and ground state.", "The ground state's bands, in r²SCAN, touch or overlap only slightly, and that functional can close a real gap."]}, "run_times": {"this_property": ["Our DFT code, r²SCAN single point with density of states (50 atoms, 60 k-points, 270-point k-mesh for the density of states, spin-polarised): 28 min on 16 vCPUs (Intel Xeon)."]}}